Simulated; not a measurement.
{"material": "amorphous Nb₀.₉Al₀.₁O₂.₄ on GaN", "family": "amorphous insulators on GaN and silicon carbide", "design": {"channel": "GaN", "host": "Nb", "guest": "Al", "share": 0.1, "nitrogen": 0}, "what": "one periodic stack of amorphous Nb₀.₉Al₀.₁O₂.₄ and GaN(0001), with two interfaces", "formula": "Al3Ga120Nb27H18N120O81", "method": "Quenched from the melt with the learned potential PET-MAD, and partly relaxed in r²SCAN with the channel's inner planes held. The barriers use this stack's line-up, HSE06 edges for the channel, and dielectric-dependent PBE0 edges for the vibrating glass. The channel is two mirrored halves, whose backs are capped with hydrogen and face each other across a gap.", "check_against_measurements": {"summary": "Barriers for holes were compared with 18 photoemission values from three groups, mostly of simple oxides on GaN. A change of insulator within one group's values was 0.63 eV off, against 1.03 eV for predicting no change, but among the metal oxides alone it was hardly better than predicting no change. Barriers for electrons failed the same check (1.6 eV off, no better than no change), and oxynitrides, the interface's own dipole and the other properties are unchecked.", "properties": {"barrier for holes": {"bar": "missed, with an error in a change of 0.63 eV, where 0.5 was allowed and predicting no change gives 1.03", "least_change_taken_as_resolved": "0.65 eV"}}, "failed": {"barrier for electrons": "an error in a change of 1.63 eV, against a bar of 0.50 and 1.60 for predicting no change"}}, "known_limit": "Against 12 measured cases on GaN and SiC, ten of this method's conduction edges were within about 0.8 eV, as often high as low. MgO's was about 3 eV too low, and that of an oxide of Al and Ti 1.5 eV too high. So a change in the barrier for electrons between insulators was no better than predicting none.", "caveats": ["By our own rule, a cell is partly crystallised if its cations' strongest Bragg peak is over half a perfect crystal's. Glassy ones have 0.15 to 0.4 of it, and some lie between.", "The hybrid's gaps of these glasses can miss those of real films by about 2 eV either way. Silica's is 9.9 eV against a measured 8.9 (Afanas'ev and Stesmans, 2000), and MgO's barriers on GaN are 2.3 eV for holes and 0.1 for electrons, against a measured 1.2 and 2.8 (Supardan and colleagues, 2019)."], "quench_ps": 14.1, "partly_crystallised": false, "strongest_bragg_peak_of_the_cations": 0.319, "barriers_ev": {"electrons": 0.921, "holes": 1.28}, "r2scan_gap_at_one_k_point_ev": 2.304, "largest_force_left_ev_angstrom": 0.056, "structure_from_learned_potential": {"lattice_angstrom": [[9.567, 5.524, 0.0], [-9.567, 5.524, 0.0], [0.0, 0.0, 49.154]], "sites_fractional": [["Ga", 0.9994, 0.5018, 0.5686], ["Ga", 0.1662, 0.8392, 0.5711], ["Ga", 0.0004, 0.001, 0.5708], ["Ga", 0.1633, 0.3332, 0.5712], ["Ga", 0.3302, 0.6671, 0.5708], ["Ga", 0.3373, 0.1725, 0.5706], ["Ga", 0.502, 0.5064, 0.5728], ["Ga", 0.6651, 0.8337, 0.5699], ["Ga", 0.5009, 0.0039, 0.57], ["Ga", 0.668, 0.3348, 0.5679], ["Ga", 0.8286, 0.6635, 0.5732], ["Ga", 0.8324, 0.1651, 0.5695], ["N", 0.1674, 0.6729, 0.5578], ["N", 0.3351, 0.0042, 0.5576], ["N", 0.1683, 0.1692, 0.558], ["N", 0.3317, 0.4993, 0.5586], ["N", 0.4966, 0.834, 0.5577], ["N", 0.5008, 0.3406, 0.5578], ["N", 0.6659, 0.6685, 0.5579], ["N", 0.8334, 0.998, 0.5572], ["N", 0.6678, 0.1663, 0.5564], ["N", 0.8341, 0.5025, 0.5571], ["N", 0.9956, 0.8315, 0.5587], ["N", 0.9982, 0.3325, 0.5571], ["Ga", 0.1675, 0.6683, 0.518], ["Ga", 0.3336, 0.0005, 0.518], ["Ga", 0.1669, 0.1671, 0.5182], ["Ga", 0.3336, 0.4996, 0.5186], ["Ga", 0.4995, 0.8333, 0.518], ["Ga", 0.4994, 0.3348, 0.5181], ["Ga", 0.6668, 0.6664, 0.5184], ["Ga", 0.8335, 0.9993, 0.5178], ["Ga", 0.6669, 0.1662, 0.5173], ["Ga", 0.8336, 0.5012, 0.5177], ["Ga", 0.9987, 0.8325, 0.5187], ["Ga", 0.9999, 0.3329, 0.5177], ["N", 0.0, 0.5, 0.5049], ["N", 0.1667, 0.8333, 0.5049], ["N", 0.0, 0.0, 0.5049], ["N", 0.1667, 0.3333, 0.5049], ["N", 0.3333, 0.6667, 0.5049], ["N", 0.3333, 0.1667, 0.5049], ["N", 0.5, 0.5, 0.5049], ["N", 0.6667, 0.8333, 0.5049], ["N", 0.5, 0.0, 0.5049], ["N", 0.6667, 0.3333, 0.5049], ["N", 0.8333, 0.6667, 0.5049], ["N", 0.8333, 0.1667, 0.5049], ["Ga", 0.0, 0.5, 0.4651], ["Ga", 0.1667, 0.8333, 0.4651], ["Ga", 0.0, 0.0, 0.4651], ["Ga", 0.1667, 0.3333, 0.4651], ["Ga", 0.3333, 0.6667, 0.4651], ["Ga", 0.3333, 0.1667, 0.4651], ["Ga", 0.5, 0.5, 0.4651], ["Ga", 0.6667, 0.8333, 0.4651], ["Ga", 0.5, 0.0, 0.4651], ["Ga", 0.6667, 0.3333, 0.4651], ["Ga", 0.8333, 0.6667, 0.4651], ["Ga", 0.8333, 0.1667, 0.4651], ["N", 0.1667, 0.6667, 0.4521], ["N", 0.3333, 1.0, 0.4521], ["N", 0.1667, 0.1667, 0.4521], ["N", 0.3333, 0.5, 0.4521], ["N", 0.5, 0.8333, 0.4521], ["N", 0.5, 0.3333, 0.4521], ["N", 0.6667, 0.6667, 0.4521], ["N", 0.8333, 1.0, 0.4521], ["N", 0.6667, 0.1667, 0.4521], ["N", 0.8333, 0.5, 0.4521], ["N", 0.0, 0.8333, 0.4521], ["N", 1.0, 0.3333, 0.4521], ["Ga", 0.1667, 0.6667, 0.4123], ["Ga", 0.3333, 1.0, 0.4123], ["Ga", 0.1667, 0.1667, 0.4123], ["Ga", 0.3333, 0.5, 0.4123], ["Ga", 0.5, 0.8333, 0.4123], ["Ga", 0.5, 0.3333, 0.4123], ["Ga", 0.6667, 0.6667, 0.4123], ["Ga", 0.8333, 1.0, 0.4123], ["Ga", 0.6667, 0.1667, 0.4123], ["Ga", 0.8333, 0.5, 0.4123], ["Ga", 0.0, 0.8333, 0.4123], ["Ga", 1.0, 0.3333, 0.4123], ["N", 0.0, 0.5, 0.3993], ["N", 0.1667, 0.8333, 0.3993], ["N", 0.0, 0.0, 0.3993], ["N", 0.1667, 0.3333, 0.3993], ["N", 0.3333, 0.6667, 0.3993], ["N", 0.3333, 0.1667, 0.3993], ["N", 0.5, 0.5, 0.3993], ["N", 0.6667, 0.8333, 0.3993], ["N", 0.5, 0.0, 0.3993], ["N", 0.6667, 0.3333, 0.3993], ["N", 0.8333, 0.6667, 0.3993], ["N", 0.8333, 0.1667, 0.3993], ["Ga", 0.0, 0.5, 0.3595], ["Ga", 0.1667, 0.8333, 0.3595], ["Ga", 0.0, 0.0, 0.3595], ["Ga", 0.1667, 0.3333, 0.3595], ["Ga", 0.3333, 0.6667, 0.3595], ["Ga", 0.3333, 0.1667, 0.3595], ["Ga", 0.5, 0.5, 0.3595], ["Ga", 0.6667, 0.8333, 0.3595], ["Ga", 0.5, 0.0, 0.3595], ["Ga", 0.6667, 0.3333, 0.3595], ["Ga", 0.8333, 0.6667, 0.3595], ["Ga", 0.8333, 0.1667, 0.3595], ["N", 0.1667, 0.6667, 0.3464], ["N", 0.3333, 1.0, 0.3464], ["N", 0.1667, 0.1667, 0.3464], ["N", 0.3333, 0.5, 0.3464], ["N", 0.5, 0.8333, 0.3464], ["N", 0.5, 0.3333, 0.3464], ["N", 0.6667, 0.6667, 0.3464], ["N", 0.8333, 1.0, 0.3464], ["N", 0.6667, 0.1667, 0.3464], ["N", 0.8333, 0.5, 0.3464], ["N", 0.0, 0.8333, 0.3464], ["N", 1.0, 0.3333, 0.3464], ["H", 0.3333, 1.0, 0.3257], ["H", 0.1667, 0.1667, 0.3257], ["H", 0.3333, 0.5, 0.3257], ["H", 0.5, 0.8333, 0.3257], ["H", 0.6667, 0.6667, 0.3257], ["H", 0.6667, 0.1667, 0.3257], ["H", 0.8333, 0.5, 0.3257], ["H", 0.0, 0.8333, 0.3257], ["H", 1.0, 0.3333, 0.3257], ["Ga", 0.0023, 0.5042, 0.0015], ["Ga", 0.1653, 0.8388, 0.0022], ["Ga", 0.9993, 0.0033, 0.0013], ["Ga", 0.165, 0.3354, 0.002], ["Ga", 0.335, 0.6714, 0.9976], ["Ga", 0.3303, 0.1715, 0.0012], ["Ga", 0.4958, 0.5035, 0.9994], ["Ga", 0.669, 0.8399, 0.9988], ["Ga", 0.4981, 0.0034, 0.9995], ["Ga", 0.6642, 0.337, 0.9995], ["Ga", 0.828, 0.6672, 0.9992], ["Ga", 0.8324, 0.1692, 0.0029], ["N", 0.171, 0.6723, 0.0126], ["N", 0.3334, 0.0059, 0.0135], ["N", 0.1635, 0.1685, 0.0145], ["N", 0.3319, 0.5065, 0.0125], ["N", 0.4997, 0.8359, 0.0117], ["N", 0.4985, 0.3382, 0.0131], ["N", 0.6633, 0.6709, 0.0125], ["N", 0.8319, 0.0023, 0.0141], ["N", 0.6637, 0.1698, 0.0124], ["N", 0.8332, 0.5027, 0.0125], ["N", 0.995, 0.8326, 0.0128], ["N", 0.9987, 0.336, 0.0147], ["Ga", 0.1682, 0.6672, 0.0527], ["Ga", 0.334, 0.0013, 0.053], ["Ga", 0.1662, 0.1666, 0.0535], ["Ga", 0.3339, 0.5017, 0.0526], ["Ga", 0.5001, 0.8332, 0.052], ["Ga", 0.4999, 0.3343, 0.0527], ["Ga", 0.6662, 0.6675, 0.0523], ["Ga", 0.8329, 0.9995, 0.0533], ["Ga", 0.6657, 0.1671, 0.0527], ["Ga", 0.8331, 0.5004, 0.0525], ["Ga", 0.9986, 0.8327, 0.0528], ["Ga", 0.0001, 0.3336, 0.0537], ["N", 0.0, 0.5, 0.0659], ["N", 0.1667, 0.8333, 0.0659], ["N", 0.0, 0.0, 0.0659], ["N", 0.1667, 0.3333, 0.0659], ["N", 0.3333, 0.6667, 0.0659], ["N", 0.3333, 0.1667, 0.0659], ["N", 0.5, 0.5, 0.0659], ["N", 0.6667, 0.8333, 0.0659], ["N", 0.5, 0.0, 0.0659], ["N", 0.6667, 0.3333, 0.0659], ["N", 0.8333, 0.6667, 0.0659], ["N", 0.8333, 0.1667, 0.0659], ["Ga", 0.0, 0.5, 0.1057], ["Ga", 0.1667, 0.8333, 0.1057], ["Ga", 0.0, 0.0, 0.1057], ["Ga", 0.1667, 0.3333, 0.1057], ["Ga", 0.3333, 0.6667, 0.1057], ["Ga", 0.3333, 0.1667, 0.1057], ["Ga", 0.5, 0.5, 0.1057], ["Ga", 0.6667, 0.8333, 0.1057], ["Ga", 0.5, 0.0, 0.1057], ["Ga", 0.6667, 0.3333, 0.1057], ["Ga", 0.8333, 0.6667, 0.1057], ["Ga", 0.8333, 0.1667, 0.1057], ["N", 0.1667, 0.6667, 0.1187], ["N", 0.3333, 1.0, 0.1187], ["N", 0.1667, 0.1667, 0.1187], ["N", 0.3333, 0.5, 0.1187], ["N", 0.5, 0.8333, 0.1187], ["N", 0.5, 0.3333, 0.1187], ["N", 0.6667, 0.6667, 0.1187], ["N", 0.8333, 1.0, 0.1187], ["N", 0.6667, 0.1667, 0.1187], ["N", 0.8333, 0.5, 0.1187], ["N", 0.0, 0.8333, 0.1187], ["N", 1.0, 0.3333, 0.1187], ["Ga", 0.1667, 0.6667, 0.1585], ["Ga", 0.3333, 1.0, 0.1585], ["Ga", 0.1667, 0.1667, 0.1585], ["Ga", 0.3333, 0.5, 0.1585], ["Ga", 0.5, 0.8333, 0.1585], ["Ga", 0.5, 0.3333, 0.1585], ["Ga", 0.6667, 0.6667, 0.1585], ["Ga", 0.8333, 1.0, 0.1585], ["Ga", 0.6667, 0.1667, 0.1585], ["Ga", 0.8333, 0.5, 0.1585], ["Ga", 0.0, 0.8333, 0.1585], ["Ga", 1.0, 0.3333, 0.1585], ["N", 0.0, 0.5, 0.1715], ["N", 0.1667, 0.8333, 0.1715], ["N", 0.0, 0.0, 0.1715], ["N", 0.1667, 0.3333, 0.1715], ["N", 0.3333, 0.6667, 0.1715], ["N", 0.3333, 0.1667, 0.1715], ["N", 0.5, 0.5, 0.1715], ["N", 0.6667, 0.8333, 0.1715], ["N", 0.5, 0.0, 0.1715], ["N", 0.6667, 0.3333, 0.1715], ["N", 0.8333, 0.6667, 0.1715], ["N", 0.8333, 0.1667, 0.1715], ["Ga", 0.0, 0.5, 0.2113], ["Ga", 0.1667, 0.8333, 0.2113], ["Ga", 0.0, 0.0, 0.2113], ["Ga", 0.1667, 0.3333, 0.2113], ["Ga", 0.3333, 0.6667, 0.2113], ["Ga", 0.3333, 0.1667, 0.2113], ["Ga", 0.5, 0.5, 0.2113], ["Ga", 0.6667, 0.8333, 0.2113], ["Ga", 0.5, 0.0, 0.2113], ["Ga", 0.6667, 0.3333, 0.2113], ["Ga", 0.8333, 0.6667, 0.2113], ["Ga", 0.8333, 0.1667, 0.2113], ["N", 0.1667, 0.6667, 0.2244], ["N", 0.3333, 1.0, 0.2244], ["N", 0.1667, 0.1667, 0.2244], ["N", 0.3333, 0.5, 0.2244], ["N", 0.5, 0.8333, 0.2244], ["N", 0.5, 0.3333, 0.2244], ["N", 0.6667, 0.6667, 0.2244], ["N", 0.8333, 1.0, 0.2244], ["N", 0.6667, 0.1667, 0.2244], ["N", 0.8333, 0.5, 0.2244], ["N", 0.0, 0.8333, 0.2244], ["N", 1.0, 0.3333, 0.2244], ["H", 0.3333, 1.0, 0.2451], ["H", 0.1667, 0.1667, 0.2451], ["H", 0.3333, 0.5, 0.2451], ["H", 0.5, 0.8333, 0.2451], ["H", 0.6667, 0.6667, 0.2451], ["H", 0.6667, 0.1667, 0.2451], ["H", 0.8333, 0.5, 0.2451], ["H", 0.0, 0.8333, 0.2451], ["H", 1.0, 0.3333, 0.2451], ["O", 0.8041, 0.6338, 0.609], ["O", 0.9386, 0.265, 0.871], ["O", 0.7935, 0.334, 0.7059], ["Nb", 0.5294, 0.2173, 0.6329], ["O", 0.9496, 0.9693, 0.7412], ["Nb", 0.1335, 0.4976, 0.6327], ["O", 0.4462, 0.3292, 0.9213], ["O", 0.1008, 0.8586, 0.7565], ["O", 0.6454, 0.3513, 0.9624], ["O", 0.4668, 0.9817, 0.9625], ["O", 0.6342, 0.8369, 0.6073], ["O", 0.0969, 0.6182, 0.654], ["Nb", 0.8135, 0.9907, 0.7259], ["O", 0.4496, 0.085, 0.8255], ["O", 0.8759, 0.3034, 0.7638], ["O", 0.1086, 0.7106, 0.7056], ["Nb", 0.4064, 0.1804, 0.8951], ["Nb", 0.471, 0.6582, 0.6348], ["O", 0.2595, 0.0167, 0.8673], ["O", 0.6984, 0.8132, 0.709], ["O", 0.175, 0.8478, 0.9645], ["O", 0.9212, 0.1566, 0.7042], ["O", 0.9847, 0.001, 0.964], ["O", 0.905, 0.7423, 0.7069], ["O", 0.1768, 0.8877, 0.6074], ["O", 0.6194, 0.516, 0.7136], ["O", 0.6498, 0.1378, 0.7965], ["O", 0.8204, 0.0577, 0.6543], ["Nb", 0.2474, 0.2592, 0.9368], ["O", 0.4029, 0.7042, 0.8947], ["O", 0.3532, 0.1769, 0.6084], ["O", 0.867, 0.7955, 0.7906], ["O", 0.3122, 0.5371, 0.6532], ["O", 0.8495, 0.1796, 0.9645], ["Nb", 0.7923, 0.3802, 0.7442], ["O", 0.6485, 0.3071, 0.6042], ["O", 0.2968, 0.1834, 0.965], ["O", 0.6981, 0.8801, 0.9616], ["O", 0.6554, 0.1603, 0.6522], ["O", 0.5234, 0.8389, 0.6509], ["Al", 0.6834, 0.5581, 0.6347], ["O", 0.7378, 0.5261, 0.9089], ["O", 0.1669, 0.7233, 0.9159], ["O", 0.151, 0.9993, 0.8108], ["O", 0.209, 0.7417, 0.8606], ["O", 0.8271, 0.1259, 0.6064], ["Nb", 0.8536, 0.9963, 0.9399], ["O", 0.3533, 0.6979, 0.9561], ["Nb", 0.9887, 0.3306, 0.9451], ["O", 0.3936, 0.2649, 0.8064], ["Nb", 0.713, 0.6607, 0.6939], ["O", 0.7805, 0.6363, 0.9626], ["O", 0.2137, 0.1272, 0.9105], ["O", 0.5725, 0.3824, 0.6481], ["O", 0.6187, 0.649, 0.6569], ["O", 0.3412, 0.9752, 0.9115], ["O", 0.7449, 0.0053, 0.8166], ["Al", 0.335, 0.6872, 0.8602], ["O", 0.1636, 0.2125, 0.8437], ["O", 0.7493, 0.0275, 0.7576], ["O", 0.0256, 0.5042, 0.6052], ["O", 0.1282, 0.1424, 0.6523], ["Nb", 0.849, 0.1441, 0.7903], ["O", 0.4602, 0.8191, 0.8386], ["O", 0.1614, 0.3403, 0.9646], ["O", 0.597, 0.2134, 0.8999], ["O", 0.1312, 0.3272, 0.6091], ["O", 0.6896, 0.393, 0.8203], ["Nb", 0.0822, 0.3263, 0.846], ["O", 0.6557, 0.0404, 0.7036], ["Nb", 0.6522, 0.9928, 0.6294], ["O", 0.9058, 0.5673, 0.7474], ["O", 0.0297, 0.036, 0.6081], ["Nb", 0.7829, 0.181, 0.6851], ["Nb", 0.5783, 0.0067, 0.8295], ["O", 0.2842, 0.444, 0.9184], ["Nb", 0.7605, 0.2018, 0.8937], ["O", 0.3193, 0.6401, 0.6084], ["Al", 0.0161, 0.7312, 0.7327], ["Nb", 0.6397, 0.4911, 0.9424], ["Nb", 0.7814, 0.7052, 0.8928], ["Nb", 0.0169, 0.9352, 0.7791], ["O", 0.3577, 0.0728, 0.6521], ["O", 0.0291, 0.1937, 0.9263], ["O", 0.8937, 0.3576, 0.916], ["Nb", 0.5693, 0.2635, 0.8003], ["O", 0.0788, 0.8765, 0.6591], ["O", 0.5262, 0.0252, 0.6081], ["O", 0.6649, 0.1017, 0.8601], ["O", 0.988, 0.103, 0.7856], ["O", 0.0039, 0.3295, 0.6518], ["O", 0.4817, 0.5049, 0.9615], ["Nb", 0.4226, 0.6211, 0.9257], ["Nb", 0.013, 0.7037, 0.674], ["O", 0.7407, 0.0611, 0.9147], ["O", 0.5983, 0.6436, 0.9187], ["Nb", 0.0003, 0.1663, 0.6329], ["O", 0.9765, 0.771, 0.8819], ["O", 0.6949, 0.6955, 0.8635], ["Nb", 0.284, 0.1342, 0.8333], ["O", 0.2288, 0.5094, 0.8512], ["O", 0.4244, 0.2709, 0.8639], ["O", 0.623, 0.3222, 0.7619], ["O", 0.9804, 0.3034, 0.8147], ["Nb", 0.1948, 0.0213, 0.6326], ["O", 0.0244, 0.4889, 0.9648], ["Nb", 0.1655, 0.8308, 0.886], ["O", 0.5189, 0.542, 0.6106], ["O", 0.8469, 0.8833, 0.912], ["O", 0.8154, 0.6008, 0.6642], ["Nb", 0.3091, 0.8555, 0.9425]]}, "structure_after_r2scan": {"lattice_angstrom": [[9.567, 5.524, 0.0], [-9.567, 5.524, 0.0], [0.0, 0.0, 49.154]], "sites_fractional": [["Ga", 0.0009, 0.4988, 0.569], ["Ga", 0.1673, 0.8361, 0.571], ["Ga", 0.0022, 0.9984, 0.5708], ["Ga", 0.1652, 0.3302, 0.5711], ["Ga", 0.3321, 0.664, 0.571], ["Ga", 0.3388, 0.1695, 0.571], ["Ga", 0.5039, 0.5032, 0.5726], ["Ga", 0.6666, 0.8307, 0.5694], ["Ga", 0.5022, 0.0009, 0.57], ["Ga", 0.6697, 0.332, 0.5684], ["Ga", 0.8305, 0.661, 0.573], ["Ga", 0.8342, 0.1624, 0.5696], ["N", 0.1691, 0.67, 0.558], ["N", 0.3365, 0.0018, 0.5577], ["N", 0.1702, 0.1666, 0.558], ["N", 0.3337, 0.497, 0.5586], ["N", 0.4979, 0.8313, 0.5578], ["N", 0.5024, 0.3373, 0.558], ["N", 0.6673, 0.6655, 0.5577], ["N", 0.8352, 0.9958, 0.5572], ["N", 0.6694, 0.1637, 0.5566], ["N", 0.8356, 0.4993, 0.5572], ["N", 0.9973, 0.8293, 0.5585], ["N", 0.9999, 0.3299, 0.5571], ["Ga", 0.1676, 0.6679, 0.5182], ["Ga", 0.3338, 0.0004, 0.5181], ["Ga", 0.1673, 0.1669, 0.5183], ["Ga", 0.3338, 0.4993, 0.5186], ["Ga", 0.4994, 0.833, 0.518], ["Ga", 0.4997, 0.3344, 0.5182], ["Ga", 0.667, 0.666, 0.5183], ["Ga", 0.8338, 0.9992, 0.5178], ["Ga", 0.6671, 0.1661, 0.5174], ["Ga", 0.8338, 0.5008, 0.5179], ["Ga", 0.9988, 0.8322, 0.5187], ["Ga", 0.0, 0.3326, 0.5177], ["N", 0.0, 0.5, 0.5049], ["N", 0.1667, 0.8333, 0.5049], ["N", 0.0, 0.0, 0.5049], ["N", 0.1667, 0.3333, 0.5049], ["N", 0.3333, 0.6667, 0.5049], ["N", 0.3333, 0.1667, 0.5049], ["N", 0.5, 0.5, 0.5049], ["N", 0.6667, 0.8333, 0.5049], ["N", 0.5, 0.0, 0.5049], ["N", 0.6667, 0.3333, 0.5049], ["N", 0.8333, 0.6667, 0.5049], ["N", 0.8333, 0.1667, 0.5049], ["Ga", 0.0, 0.5, 0.4651], ["Ga", 0.1667, 0.8333, 0.4651], ["Ga", 0.0, 0.0, 0.4651], ["Ga", 0.1667, 0.3333, 0.4651], ["Ga", 0.3333, 0.6667, 0.4651], ["Ga", 0.3333, 0.1667, 0.4651], ["Ga", 0.5, 0.5, 0.4651], ["Ga", 0.6667, 0.8333, 0.4651], ["Ga", 0.5, 0.0, 0.4651], ["Ga", 0.6667, 0.3333, 0.4651], ["Ga", 0.8333, 0.6667, 0.4651], ["Ga", 0.8333, 0.1667, 0.4651], ["N", 0.1667, 0.6667, 0.4521], ["N", 0.3333, 1.0, 0.4521], ["N", 0.1667, 0.1667, 0.4521], ["N", 0.3333, 0.5, 0.4521], ["N", 0.5, 0.8333, 0.4521], ["N", 0.5, 0.3333, 0.4521], ["N", 0.6667, 0.6667, 0.4521], ["N", 0.8333, 1.0, 0.4521], ["N", 0.6667, 0.1667, 0.4521], ["N", 0.8333, 0.5, 0.4521], ["N", 0.0, 0.8333, 0.4521], ["N", 1.0, 0.3333, 0.4521], ["Ga", 0.1667, 0.6667, 0.4123], ["Ga", 0.3333, 1.0, 0.4123], ["Ga", 0.1667, 0.1667, 0.4123], ["Ga", 0.3333, 0.5, 0.4123], ["Ga", 0.5, 0.8333, 0.4123], ["Ga", 0.5, 0.3333, 0.4123], ["Ga", 0.6667, 0.6667, 0.4123], ["Ga", 0.8333, 1.0, 0.4123], ["Ga", 0.6667, 0.1667, 0.4123], ["Ga", 0.8333, 0.5, 0.4123], ["Ga", 0.0, 0.8333, 0.4123], ["Ga", 1.0, 0.3333, 0.4123], ["N", 0.0, 0.5, 0.3993], ["N", 0.1667, 0.8333, 0.3993], ["N", 0.0, 0.0, 0.3993], ["N", 0.1667, 0.3333, 0.3993], ["N", 0.3333, 0.6667, 0.3993], ["N", 0.3333, 0.1667, 0.3993], ["N", 0.5, 0.5, 0.3993], ["N", 0.6667, 0.8333, 0.3993], ["N", 0.5, 0.0, 0.3993], ["N", 0.6667, 0.3333, 0.3993], ["N", 0.8333, 0.6667, 0.3993], ["N", 0.8333, 0.1667, 0.3993], ["Ga", 0.0, 0.5, 0.3595], ["Ga", 0.1667, 0.8333, 0.3595], ["Ga", 0.0, 0.0, 0.3595], ["Ga", 0.1667, 0.3333, 0.3595], ["Ga", 0.3333, 0.6667, 0.3595], ["Ga", 0.3333, 0.1667, 0.3595], ["Ga", 0.5, 0.5, 0.3595], ["Ga", 0.6667, 0.8333, 0.3595], ["Ga", 0.5, 0.0, 0.3595], ["Ga", 0.6667, 0.3333, 0.3595], ["Ga", 0.8333, 0.6667, 0.3595], ["Ga", 0.8333, 0.1667, 0.3595], ["N", 0.1667, 0.6667, 0.3464], ["N", 0.3333, 1.0, 0.3464], ["N", 0.1667, 0.1667, 0.3464], ["N", 0.3333, 0.5, 0.3464], ["N", 0.5, 0.8333, 0.3464], ["N", 0.5, 0.3333, 0.3464], ["N", 0.6667, 0.6667, 0.3464], ["N", 0.8333, 1.0, 0.3464], ["N", 0.6667, 0.1667, 0.3464], ["N", 0.8333, 0.5, 0.3464], ["N", 0.0, 0.8333, 0.3464], ["N", 1.0, 0.3333, 0.3464], ["H", 0.3333, 1.0, 0.3257], ["H", 0.1667, 0.1667, 0.3257], ["H", 0.3333, 0.5, 0.3257], ["H", 0.5, 0.8333, 0.3257], ["H", 0.6667, 0.6667, 0.3257], ["H", 0.6667, 0.1667, 0.3257], ["H", 0.8333, 0.5, 0.3257], ["H", 0.0, 0.8333, 0.3257], ["H", 1.0, 0.3333, 0.3257], ["Ga", 0.0025, 0.5013, 0.001], ["Ga", 0.1656, 0.8365, 0.0019], ["Ga", 0.9999, 0.0017, 0.0012], ["Ga", 0.1649, 0.3331, 0.0017], ["Ga", 0.3366, 0.6693, 0.9976], ["Ga", 0.3308, 0.1697, 0.0013], ["Ga", 0.4965, 0.5017, 0.9992], ["Ga", 0.6695, 0.8382, 0.999], ["Ga", 0.498, 0.0009, 0.9997], ["Ga", 0.6644, 0.3344, 0.9997], ["Ga", 0.8273, 0.664, 0.9989], ["Ga", 0.8332, 0.1674, 0.0024], ["N", 0.1712, 0.6697, 0.0124], ["N", 0.3333, 0.0039, 0.0136], ["N", 0.164, 0.1671, 0.0146], ["N", 0.3321, 0.504, 0.0125], ["N", 0.5004, 0.834, 0.012], ["N", 0.499, 0.3367, 0.0132], ["N", 0.6638, 0.669, 0.0125], ["N", 0.8328, 0.0011, 0.0141], ["N", 0.6644, 0.1675, 0.0125], ["N", 0.8339, 0.5006, 0.0125], ["N", 0.9951, 0.8304, 0.0127], ["N", 0.9991, 0.334, 0.0146], ["Ga", 0.1682, 0.6668, 0.0525], ["Ga", 0.3339, 0.001, 0.053], ["Ga", 0.1662, 0.1666, 0.0535], ["Ga", 0.3338, 0.5014, 0.0525], ["Ga", 0.5001, 0.8329, 0.0521], ["Ga", 0.4999, 0.3342, 0.0527], ["Ga", 0.6662, 0.6672, 0.0522], ["Ga", 0.833, 0.9996, 0.0532], ["Ga", 0.6659, 0.1668, 0.0527], ["Ga", 0.8333, 0.5003, 0.0524], ["Ga", 0.9985, 0.8324, 0.0527], ["Ga", 0.0001, 0.3334, 0.0535], ["N", 0.0, 0.5, 0.0659], ["N", 0.1667, 0.8333, 0.0659], ["N", 0.0, 0.0, 0.0659], ["N", 0.1667, 0.3333, 0.0659], ["N", 0.3333, 0.6667, 0.0659], ["N", 0.3333, 0.1667, 0.0659], ["N", 0.5, 0.5, 0.0659], ["N", 0.6667, 0.8333, 0.0659], ["N", 0.5, 0.0, 0.0659], ["N", 0.6667, 0.3333, 0.0659], ["N", 0.8333, 0.6667, 0.0659], ["N", 0.8333, 0.1667, 0.0659], ["Ga", 0.0, 0.5, 0.1057], ["Ga", 0.1667, 0.8333, 0.1057], ["Ga", 0.0, 0.0, 0.1057], ["Ga", 0.1667, 0.3333, 0.1057], ["Ga", 0.3333, 0.6667, 0.1057], ["Ga", 0.3333, 0.1667, 0.1057], ["Ga", 0.5, 0.5, 0.1057], ["Ga", 0.6667, 0.8333, 0.1057], ["Ga", 0.5, 0.0, 0.1057], ["Ga", 0.6667, 0.3333, 0.1057], ["Ga", 0.8333, 0.6667, 0.1057], ["Ga", 0.8333, 0.1667, 0.1057], ["N", 0.1667, 0.6667, 0.1187], ["N", 0.3333, 1.0, 0.1187], ["N", 0.1667, 0.1667, 0.1187], ["N", 0.3333, 0.5, 0.1187], ["N", 0.5, 0.8333, 0.1187], ["N", 0.5, 0.3333, 0.1187], ["N", 0.6667, 0.6667, 0.1187], ["N", 0.8333, 1.0, 0.1187], ["N", 0.6667, 0.1667, 0.1187], ["N", 0.8333, 0.5, 0.1187], ["N", 0.0, 0.8333, 0.1187], ["N", 1.0, 0.3333, 0.1187], ["Ga", 0.1667, 0.6667, 0.1585], ["Ga", 0.3333, 1.0, 0.1585], ["Ga", 0.1667, 0.1667, 0.1585], ["Ga", 0.3333, 0.5, 0.1585], ["Ga", 0.5, 0.8333, 0.1585], ["Ga", 0.5, 0.3333, 0.1585], ["Ga", 0.6667, 0.6667, 0.1585], ["Ga", 0.8333, 1.0, 0.1585], ["Ga", 0.6667, 0.1667, 0.1585], ["Ga", 0.8333, 0.5, 0.1585], ["Ga", 0.0, 0.8333, 0.1585], ["Ga", 1.0, 0.3333, 0.1585], ["N", 0.0, 0.5, 0.1715], ["N", 0.1667, 0.8333, 0.1715], ["N", 0.0, 0.0, 0.1715], ["N", 0.1667, 0.3333, 0.1715], ["N", 0.3333, 0.6667, 0.1715], ["N", 0.3333, 0.1667, 0.1715], ["N", 0.5, 0.5, 0.1715], ["N", 0.6667, 0.8333, 0.1715], ["N", 0.5, 0.0, 0.1715], ["N", 0.6667, 0.3333, 0.1715], ["N", 0.8333, 0.6667, 0.1715], ["N", 0.8333, 0.1667, 0.1715], ["Ga", 0.0, 0.5, 0.2113], ["Ga", 0.1667, 0.8333, 0.2113], ["Ga", 0.0, 0.0, 0.2113], ["Ga", 0.1667, 0.3333, 0.2113], ["Ga", 0.3333, 0.6667, 0.2113], ["Ga", 0.3333, 0.1667, 0.2113], ["Ga", 0.5, 0.5, 0.2113], ["Ga", 0.6667, 0.8333, 0.2113], ["Ga", 0.5, 0.0, 0.2113], ["Ga", 0.6667, 0.3333, 0.2113], ["Ga", 0.8333, 0.6667, 0.2113], ["Ga", 0.8333, 0.1667, 0.2113], ["N", 0.1667, 0.6667, 0.2244], ["N", 0.3333, 1.0, 0.2244], ["N", 0.1667, 0.1667, 0.2244], ["N", 0.3333, 0.5, 0.2244], ["N", 0.5, 0.8333, 0.2244], ["N", 0.5, 0.3333, 0.2244], ["N", 0.6667, 0.6667, 0.2244], ["N", 0.8333, 1.0, 0.2244], ["N", 0.6667, 0.1667, 0.2244], ["N", 0.8333, 0.5, 0.2244], ["N", 0.0, 0.8333, 0.2244], ["N", 1.0, 0.3333, 0.2244], ["H", 0.3333, 1.0, 0.2451], ["H", 0.1667, 0.1667, 0.2451], ["H", 0.3333, 0.5, 0.2451], ["H", 0.5, 0.8333, 0.2451], ["H", 0.6667, 0.6667, 0.2451], ["H", 0.6667, 0.1667, 0.2451], ["H", 0.8333, 0.5, 0.2451], ["H", 0.0, 0.8333, 0.2451], ["H", 1.0, 0.3333, 0.2451], ["O", 0.8075, 0.6279, 0.6087], ["O", 0.9296, 0.2401, 0.8701], ["O", 0.7851, 0.3022, 0.707], ["Nb", 0.5315, 0.2062, 0.6333], ["O", 0.9415, 0.9364, 0.7416], ["Nb", 0.1405, 0.4901, 0.6324], ["O", 0.445, 0.3179, 0.9216], ["O", 0.1023, 0.8346, 0.7569], ["O", 0.6429, 0.3393, 0.9626], ["O", 0.4669, 0.9746, 0.963], ["O", 0.6395, 0.8293, 0.6069], ["O", 0.1036, 0.6092, 0.6539], ["Nb", 0.8044, 0.956, 0.7265], ["O", 0.4454, 0.0599, 0.8265], ["O", 0.8679, 0.2696, 0.7633], ["O", 0.1182, 0.701, 0.7052], ["Nb", 0.4046, 0.169, 0.895], ["Nb", 0.4768, 0.6496, 0.6351], ["O", 0.2594, 0.0001, 0.8677], ["O", 0.6932, 0.7778, 0.7101], ["O", 0.1739, 0.8371, 0.9645], ["O", 0.9098, 0.1221, 0.7048], ["O", 0.9871, 0.9982, 0.9641], ["O", 0.9052, 0.7159, 0.7074], ["O", 0.1772, 0.8789, 0.6075], ["O", 0.6275, 0.4813, 0.7127], ["O", 0.6417, 0.1062, 0.7967], ["O", 0.8223, 0.0461, 0.6542], ["Nb", 0.244, 0.2473, 0.9368], ["O", 0.4005, 0.6841, 0.8937], ["O", 0.3546, 0.169, 0.6088], ["O", 0.8653, 0.7627, 0.7904], ["O", 0.3181, 0.5274, 0.6533], ["O", 0.8492, 0.1727, 0.9643], ["Nb", 0.792, 0.3566, 0.7445], ["O", 0.6505, 0.3001, 0.6046], ["O", 0.2955, 0.1744, 0.9651], ["O", 0.6988, 0.8718, 0.9619], ["O", 0.6536, 0.1434, 0.653], ["O", 0.531, 0.8299, 0.651], ["Al", 0.6849, 0.5463, 0.6339], ["O", 0.7356, 0.5124, 0.9094], ["O", 0.1764, 0.7096, 0.9164], ["O", 0.1478, 0.9725, 0.8112], ["O", 0.2074, 0.7221, 0.8609], ["O", 0.8297, 0.1212, 0.6065], ["Nb", 0.8527, 0.988, 0.9398], ["O", 0.3576, 0.6907, 0.9564], ["Nb", 0.9866, 0.3221, 0.9441], ["O", 0.3931, 0.24, 0.8068], ["Nb", 0.7141, 0.631, 0.6937], ["O", 0.7766, 0.6245, 0.9627], ["O", 0.2115, 0.1154, 0.9105], ["O", 0.5762, 0.3713, 0.6487], ["O", 0.6207, 0.6339, 0.6571], ["O", 0.3399, 0.9634, 0.9118], ["O", 0.7417, 0.9804, 0.8181], ["Al", 0.3278, 0.6611, 0.8595], ["O", 0.1565, 0.1867, 0.8432], ["O", 0.7404, 0.9907, 0.7586], ["O", 0.0291, 0.4949, 0.6054], ["O", 0.1299, 0.1322, 0.6525], ["Nb", 0.8412, 0.1122, 0.7901], ["O", 0.452, 0.7879, 0.8372], ["O", 0.1579, 0.3303, 0.9644], ["O", 0.5949, 0.2014, 0.8986], ["O", 0.1372, 0.3199, 0.609], ["O", 0.6886, 0.357, 0.8235], ["Nb", 0.0749, 0.3001, 0.8452], ["O", 0.6439, 0.0049, 0.7042], ["Nb", 0.6562, 0.9843, 0.6287], ["O", 0.9166, 0.5418, 0.7472], ["O", 0.0313, 0.0279, 0.6081], ["Nb", 0.7709, 0.148, 0.6864], ["Nb", 0.5709, 0.976, 0.8297], ["O", 0.2843, 0.4322, 0.9191], ["Nb", 0.7551, 0.1835, 0.8925], ["O", 0.3246, 0.634, 0.6087], ["Al", 0.0201, 0.7077, 0.7327], ["Nb", 0.6359, 0.4781, 0.9425], ["Nb", 0.7845, 0.6937, 0.8935], ["Nb", 0.0134, 0.9056, 0.7793], ["O", 0.3606, 0.0619, 0.6521], ["O", 0.0271, 0.1843, 0.926], ["O", 0.8886, 0.3413, 0.9149], ["Nb", 0.5687, 0.2378, 0.8016], ["O", 0.0848, 0.8676, 0.6596], ["O", 0.5285, 0.0173, 0.6081], ["O", 0.6493, 0.0616, 0.8618], ["O", 0.9803, 0.0705, 0.786], ["O", 0.0145, 0.3217, 0.6519], ["O", 0.4814, 0.4981, 0.9615], ["Nb", 0.4233, 0.6104, 0.9256], ["Nb", 0.0192, 0.6934, 0.6741], ["O", 0.7387, 0.0501, 0.9154], ["O", 0.5987, 0.6336, 0.9185], ["Nb", 0.0041, 0.1595, 0.633], ["O", 0.98, 0.755, 0.8841], ["O", 0.7032, 0.6837, 0.8636], ["Nb", 0.2787, 0.1097, 0.8331], ["O", 0.2202, 0.483, 0.851], ["O", 0.4178, 0.2563, 0.8638], ["O", 0.6292, 0.3058, 0.7641], ["O", 0.9766, 0.2769, 0.8138], ["Nb", 0.1969, 0.0127, 0.6327], ["O", 0.0176, 0.4768, 0.9645], ["Nb", 0.169, 0.8145, 0.8864], ["O", 0.5236, 0.5329, 0.6106], ["O", 0.8477, 0.8718, 0.9128], ["O", 0.8215, 0.5886, 0.6632], ["Nb", 0.3111, 0.8469, 0.9429]]}, "definitions": "The barrier for holes is the channel's valence edge less the insulator's, and that for electrons is the insulator's conduction edge less the channel's. By our own rule, the glass's valence edge passes over one filled level for every 20 anions, which in oxides usually puts it 0.2 to 0.7 eV under the highest, and with nitrogen can put it further. Its conduction edge passes over up to as many empty levels that are spread over fewer than ten atoms.", "run_times": ["r²SCAN and HSE06 on the channel's crystal (4 atoms): 11 s on 16 vCPUs (Intel Xeon).", "melt, quench and vibrations of the glass with PET-MAD, 6 runs (102 atoms): 1,402 to 2,180 s each on 4 vCPUs (AMD EPYC).", "r²SCAN relaxation of the glass in the DFT code, 6 runs (102 atoms): 174 to 1,583 s each on 16 vCPUs (AMD EPYC, Intel Xeon).", "levels of the glass in the DFT code, once with HSE06 and twice with dielectric-dependent PBE0, 6 runs (102 atoms): 289 to 652 s each on 16 vCPUs (AMD EPYC, Intel Xeon).", "melt and quench of the insulator on the channel with PET-MAD, 10 runs (279 atoms): 1,308 to 8,307 s each on 16 vCPUs (AMD EPYC).", "r²SCAN relaxation of the stack in the DFT code, 10 runs (369 atoms): 418 to 796 s each on 16 vCPUs (AMD EPYC, Intel Xeon)."]}